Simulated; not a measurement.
{"formula": "Sc3Ir4Al8", "space_group": "Fm-3m", "property": "relaxed structure and formation energy", "method": {"name": "r²SCAN", "program": "dft", "known_error": "On alloys and other crystals with few anions or none in our tests, it missed measured formation enthalpies by 0.05 eV per atom and volumes by 1.5% on average. Its competing phases and elements may have used any of our builds. Put on one zero, their energies agreed within 0.13 meV per atom in nine of ten, but about one magnetic run in fifty ended in another state."}, "notes": ["A learned potential took the relaxation's first steps, and DFT finished it. No distortion of lower symmetry was looked for, except any that an order of spins or orbitals brings, so the crystal may be unstable against one.", "The values with spin–orbit coupling rest on a further run, with no atom moved. All the others leave it out.", "The hull is built from a list of measured and predicted phases of these elements, in the same method. Most of those were relaxed by a learned potential and then loosely by DFT, which in a few left the potential's cell as it was.", "In our tests the cohesive energies of 22 transition metals missed by 0.4 eV per atom on average, and a compound carries its elements' errors in proportion.", "The states at the Fermi level are averaged over about 0.1 eV.", "A label such as Ir1 counts that element's sites, in the structure's order.", "The formation energy is relative to hcp Sc (ferromagnetic in r²SCAN, unlike the real metal; the moments lower that metal by about 40 meV per Sc atom), fcc Ir and fcc Al.", "Our list of phases has no other structure of this formula, so none was compared."], "structure": {"cell": {"a": 12.344}, "sites": [["Sc", "24e", 0.211, 0, 0], ["Ir", "4a", 0, 0, 0], ["Ir", "4b", 0.5, 0.5, 0.5], ["Ir", "24d", 0, 0.25, 0.25], ["Al", "32f", 0.1641, 0.1641, 0.1641], ["Al", "32f", 0.3793, 0.3793, 0.3793]], "relaxed_in": "r²SCAN", "before_relaxation": {"source": "a guess, made by putting other elements into another crystal's structure, and relaxing or resizing it with learned potentials", "space_group": "Fm-3m", "cell": {"a": 12.368}, "sites": [["Sc", "24e", 0.2106, 0, 0], ["Ir", "4a", 0, 0, 0], ["Ir", "4b", 0.5, 0.5, 0.5], ["Ir", "24d", 0, 0.25, 0.25], ["Al", "32f", 0.165, 0.165, 0.165], ["Al", "32f", 0.3794, 0.3794, 0.3794]]}}, "values": {"formation_energy_eV_per_atom": -0.983, "energy_above_hull_meV_per_atom": 0, "cohesive_energy_eV_per_atom": 5.6, "band_gap_eV": 0.0, "states_at_fermi_level_per_eV_per_atom": 0.47, "unenhanced_sommerfeld_coefficient_mJ_per_K2_per_mol_of_atoms": 1.11, "density_g_per_cm3": 7.91, "volume_Å3_per_atom": 15.68, "magnetic_order": "none", "formation_energy_with_spin_orbit_eV_per_atom": -0.979, "band_gap_with_spin_orbit_eV": 0.0, "states_at_fermi_level_with_spin_orbit_per_eV_per_atom": 0.43, "dimensions_of_bonding": 3, "is_polar": false, "nearest_neighbours_Å": {"Ir–Al": 2.52, "Sc–Ir": 2.6}, "neighbours": {"Sc": "5 Ir (1 at 2.60 and 4 at 3.12 Å) and 8 Al (4 at 2.92 and 4 at 2.96 Å)", "Ir1": "6 Sc at 2.60 Å [octahedron]", "Ir2": "8 Al at 2.58 Å [cube]", "Ir3": "8 Al (4 at 2.52 and 4 at 2.70 Å) and 4 Sc at 3.12 Å [icosahedron]", "Al1": "3 Ir at 2.52 Å, 6 Al (3 at 2.76 and 3 at 3.00 Å) and 3 Sc at 2.92 Å [icosahedron]", "Al2": "4 Ir (1 at 2.58 and 3 at 2.70 Å), 6 Al (3 at 2.76 and 3 at 2.98 Å) and 3 Sc at 2.96 Å"}, "shortest_distances_of_other_pairs_Å": {"Sc–Sc": 3.68}, "lowest_mixture_of_other_formulas": [{"formula": "Sc2Ir3Al9", "space_group": "Cmcm", "share_of_atoms": 0.525, "formation_energy_eV_per_atom": -0.897, "structure_is_by_analogy": true}, {"formula": "Sc6Ir5Al7", "space_group": "P6_3/mcm", "share_of_atoms": 0.375, "formation_energy_eV_per_atom": -1.045, "structure_is_from": "OQMD"}, {"formula": "IrAl", "space_group": "Pm-3m", "share_of_atoms": 0.1, "formation_energy_eV_per_atom": -1.037, "structure_is_from": "the Materials Project"}], "energy_above_that_mixture_meV_per_atom": -16}, "notes_on_the_results": {"notes": ["The relaxed crystal is itself among the listed phases, one built by analogy with a form of Hf₃Ir₄Al₈.", "No lower state came from starting with parallel or opposed spins. The first, coarse run had moments, which died in the relaxation."]}, "run_times": {"relaxation_and_ground_state": ["The learned potential PET-MAD, first guess at the structure, which DFT may not use (30 atoms): 9 s on 4 vCPUs (Intel Xeon).", "r²SCAN single point, 5 runs (30 atoms): from 21 s (4×4×4 k-mesh, light settings) to 49 s (4×4×4 k-mesh, spin-polarised, light settings) on 4 vCPUs (Intel Xeon), summing to 3.1 min.", "r²SCAN single point, 6 runs: from 9 s (30 atoms, 6×6×6 k-mesh) to 51 s (60 atoms, 32 k-points, spin-polarised, light settings) on 16 vCPUs, summing to 2.5 min.", "r²SCAN relaxation, 2 runs (30 atoms, 5×5×5 k-mesh, spin-polarised, 5 steps): 14 to 20 s each on 16 vCPUs (AMD EPYC).", "r²SCAN single point with band energies (30 atoms, 5×5×5 k-mesh, bands at 32 k-points): 10 s on 16 vCPUs (AMD EPYC).", "r²SCAN single point with density of states (30 atoms, 4×4×4 k-mesh, 8×8×8 k-mesh for the density of states): 10 s on 16 vCPUs (AMD EPYC).", "r²SCAN+SOC single point with density of states (30 atoms, 4×4×4 k-mesh, 8×8×8 k-mesh for the density of states): 88 s on 16 vCPUs (AMD EPYC).", "Together these used 92 vCPU-minutes."]}}